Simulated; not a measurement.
{"formula": "MgZrPd2Sb2", "space_group": "I-42d", "property": "Raman spectrum", "method": {"name": "harmonic modes at Γ, from force constants, Born charges and Raman tensors by perturbation theory in r²SCAN, with Placzek's formula for a powder's areas at 532 nm and 300 K, off resonance", "program": "The DFT code, with our own scripts for the modes, their symmetries and their areas", "known_error": "In our tests on 40 insulators, half of 110 measured Raman lines were met within 1.4%, and nine in ten within 7%."}, "notes": ["Strongest means of largest area. Widths aren't calculated, and a narrow line may stand taller.", "Only a few kinds of bond are examined in naming a mode's motion, so it may also stretch others.", "Stability away from Γ wasn't calculated.", "The values leave out spin–orbit coupling."], "caution": "Some of these results are doubtful; see the notes after them.", "values": {"lines_allowed_by_symmetry": 20, "strongest_line_cm-1": null, "strongest_line_percent_of_area": null, "strongest_line_efficiency_1e-9_per_cm_per_sr": null, "total_efficiency_1e-9_per_cm_per_sr": null, "lines": [{"frequency_cm-1": 99, "symmetry": "E", "area_percent_of_strongest": null, "kinetic_energy_and_motion": "Sb 53%, Pd 46%"}, {"frequency_cm-1": 105, "symmetry": "E", "area_percent_of_strongest": null, "kinetic_energy_and_motion": "Pd 64%, Sb 35%"}, {"frequency_cm-1": 110, "symmetry": "A1", "area_percent_of_strongest": null, "kinetic_energy_and_motion": "Sb 57%, Pd 43%"}, {"frequency_cm-1": 117, "symmetry": "E", "area_percent_of_strongest": null, "kinetic_energy_and_motion": "Sb 76%, Zr 17%"}, {"frequency_cm-1": 123, "symmetry": "B1", "area_percent_of_strongest": null, "kinetic_energy_and_motion": "Sb 68%"}, {"frequency_cm-1": 132, "symmetry": "B2", "area_percent_of_strongest": null, "kinetic_energy_and_motion": "Pd 86%; stretches Pd–Sb"}, {"frequency_cm-1": 136, "symmetry": "E", "area_percent_of_strongest": null, "kinetic_energy_and_motion": "Zr 46%, Sb 37%; stretches Pd–Sb"}, {"frequency_cm-1": 137, "symmetry": "B1", "area_percent_of_strongest": null, "kinetic_energy_and_motion": "Pd 68%, Zr 26%"}, {"frequency_cm-1": 138, "symmetry": "E", "area_percent_of_strongest": null, "kinetic_energy_and_motion": "Pd 39%, Sb 33%, Mg 23%; stretches Pd–Sb"}, {"frequency_cm-1": 165, "symmetry": "B2", "area_percent_of_strongest": null, "kinetic_energy_and_motion": "Sb 53%, Pd 37%; stretches Pd–Sb"}, {"frequency_cm-1": 171, "symmetry": "E", "area_percent_of_strongest": null, "kinetic_energy_and_motion": "Sb 54%, Pd 44%; stretches Pd–Sb"}, {"frequency_cm-1": 177, "symmetry": "A1", "area_percent_of_strongest": null, "kinetic_energy_and_motion": "Pd 57%, Sb 43%; stretches Pd–Sb"}, {"frequency_cm-1": 193, "symmetry": "B2", "area_percent_of_strongest": null, "kinetic_energy_and_motion": "Zr 65%, Pd 35%"}, {"frequency_cm-1": 194, "symmetry": "B1", "area_percent_of_strongest": null, "kinetic_energy_and_motion": "Zr 59%, Pd 17%"}, {"frequency_cm-1": 198, "symmetry": "E", "area_percent_of_strongest": null, "kinetic_energy_and_motion": "Zr 51%, Pd 22%, Mg 18%"}, {"frequency_cm-1": 211, "symmetry": "B2", "area_percent_of_strongest": null, "kinetic_energy_and_motion": "Mg 92%"}, {"frequency_cm-1": 212, "symmetry": "E", "area_percent_of_strongest": null, "kinetic_energy_and_motion": "Zr 47%, Sb 27%, Pd 19%"}, {"frequency_cm-1": 218, "symmetry": "E", "area_percent_of_strongest": null, "kinetic_energy_and_motion": "Mg 63%, Sb 18%"}, {"frequency_cm-1": 221, "symmetry": "E", "area_percent_of_strongest": null, "kinetic_energy_and_motion": "Mg 72%, Sb 17%"}, {"frequency_cm-1": 222, "symmetry": "B1", "area_percent_of_strongest": null, "kinetic_energy_and_motion": "Mg 75%, Sb 17%"}], "optical_modes_by_where_symmetry_allows_them": {"Raman": "2A1 + 4B1", "Raman and infrared": "4B2 + 10E", "neither Raman nor infrared": "3A2"}, "mean_electronic_permittivity": 19.03}, "structure": {"cell": {"a": 6.329, "c": 12.722}, "sites": [["Mg", "4a", 0, 0, 0], ["Zr", "4b", 0, 0, 0.5], ["Pd", "8d", 0.2576, 0.25, 0.125], ["Sb", "8c", 0, 0, 0.2469]], "relaxed_in": "r²SCAN", "starting_structure": "a calculated one from the Open Quantum Materials Database"}, "ground_state": {"method": "r²SCAN", "program": "dft", "energy_above_hull_meV_per_atom": 0, "magnetic_order": "none"}, "notes_on_the_results": {"notes": ["In r²SCAN the least direct gap is only 0.39 eV, under our limit of 0.7 eV, below which a response of third order depends strongly on the gap, and may not be converged. So the lines' areas are unsettled, and nothing that rests on them counts as a value.", "By the unsettled areas, the line of largest area, at 171 cm⁻¹ and of symmetry E, has an efficiency of 17590 × 10⁻⁹ per cm and steradian, and 36% of the area of all the transverse lines. Together, they have 48548 × 10⁻⁹ per cm and steradian.", "With a least direct gap of only 0.39 eV in r²SCAN, the Raman strengths are rough, and in our test a gap of 1.2 eV gave ZnO the wrong strongest line. They grow fast as a gap narrows, so any error in the gap shows in them, and a laser of 2.33 eV that is near the real gap, or above it, gives other strengths, by resonance.", "Polar modes are given at their transverse frequencies, with only the Raman area that is scattered within about 15 cm⁻¹ of those. Their longitudinal and oblique waves scatter at other frequencies, up to 228 cm⁻¹, and are left out of the lines, the total and the shares.", "The remaining notes are on the crystal's structure and ground state.", "Without spin–orbit coupling, a narrow gap in r²SCAN of a compound of Sb, Te, Hg or Tl can be too wide as well as too narrow."]}, "run_times": {"this_property": ["r²SCAN DFPT Γ-point phonons, permittivity and Born charges with their ground state (12 atoms, 147 k-points, 8×8×8 k-mesh for the density and further k-points of its own for the field's response): 2.0 min on 16 vCPUs (AMD EPYC).", "r²SCAN DFPT Raman tensors and χ⁽²⁾ with their ground state (12 atoms, 4×4×4 k-mesh, 7×7×7 k-mesh for the density and further k-points of its own for the field's response): 24 min on 16 vCPUs (Intel Xeon).", "Together these used 7.0 vCPU-hours."]}}